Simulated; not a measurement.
{"formula": "MnAs2O6", "space_group": "P-31m", "property": "magnetic ordering temperature, exchange couplings and magnons", "method": {"name": "r²SCAN+U (U = 1.7 eV on Mn) fit to collinear orders' energies, with a classical Monte Carlo", "program": "The DFT code and UppASD 6.0.2", "known_error": "On oxides and fluorides with a U it was mostly too low, and came within a quarter of the measured ordering temperature for 7 of 9 in our first test but only 1 of 11 in a second, where it gave 0.1 to 2 times the measured one, and it was far too high for a ferromagnetic iodide."}, "notes": ["These values belong to the calculated collinear order, which may well not be the real one, and another order would have others.", "The couplings are from the energies of collinear orders, with the relaxed crystal held. 16 runs were made, in cells of up to 36 atoms. The k-meshes have 24 to 75 points.", "The model leaves out anisotropy, which can hold a collinear order against a small gain.", "The Curie–Weiss temperature is much rougher than an ordering temperature, and can have the wrong sign where couplings compete.", "A coupling's neighbours are the number of such pairs that an atom of its first site has, on average.", "With the same couplings, quantum spins S would have mean-field and Curie–Weiss temperatures (S + 1)/S times as large as these classical ones.", "With a U the couplings and magnons may still be too strong. Classical spins order too low, which can hide that in the temperature.", "The remaining notes are on the crystal's structure and ground state.", "In our tests on oxides of divalent Mn or Ni, the gap in r²SCAN with a U was mostly too narrow, by up to 1.8 eV.", "r²SCAN+U can choose the wrong magnetic order, or give one to a crystal that really has none."], "caution": "Some of these results are doubtful; see the notes after them.", "structure": {"cell": {"a": 4.811, "c": 4.711}, "sites": [["Mn", "1a", 0, 0, 0], ["As", "2d", "1/3", "2/3", 0.5], ["O", "6k", 0.369, 0, 0.284]], "relaxed_in": "r²SCAN+U (U = 1.7 eV on Mn)", "starting_structure": "a calculated one from the Materials Project"}, "values": {"neel_temperature_K": null, "mean_field_temperature_K": null, "curie_weiss_temperature_K": -22, "model_keeps_the_order": false, "magnon_bandwidth_meV": null, "mean_spins_with_what_they_induce_μB": {"Mn": 5.0}, "chief_couplings": [{"pair": "Mn–Mn", "distance_Å": 4.71, "neighbours": 2, "spins": "half opposed", "J_meV": -0.23}, {"pair": "Mn–Mn", "distance_Å": 4.81, "neighbours": 6, "spins": "67% opposed", "J_meV": -0.25}, {"pair": "Mn–Mn", "distance_Å": 6.73, "neighbours": 6, "spins": "83% opposed", "J_meV": -0.63}, {"pair": "Mn–Mn", "distance_Å": 6.73, "neighbours": 6, "spins": "17% opposed", "J_meV": 0.03}, {"pair": "Mn–Mn", "distance_Å": 8.33, "neighbours": 6, "spins": "33% opposed", "J_meV": -0.04}]}, "measured": ["The measured magnetic order is antiferromagnetic, incommensurate, with k = (0.055, 0.389, 0.136), by neutron diffraction, on a powder, at low temperature (Nakua and Greedan, Journal of Solid State Chemistry, 1995).", "The measured Néel temperature is 13 K (quoted by Reehuis et al., arXiv:1204.0102, 2012).", "A real order can be non-collinear, or repeat over a longer distance than any of the few arrangements that are calculated."], "ground_state": {"method": "r²SCAN+U", "program": "dft", "energy_above_hull_meV_per_atom": 0, "magnetic_order": "antiferromagnetic"}, "notes_on_the_results": {"notes": ["They are fitted to E = −Σ J e·e over pairs of unit vectors, so a positive J favours parallel spins. There are 5 couplings, out to 8.3 Å, which take in those of longer bonds. The fit misses the energies by 0.01 meV per spin, where those energies span 4.4 meV per spin.", "All of one atom's couplings add up to: Mn +3.04 meV. In such a sum each counts as positive where it favours this order. In the model, parallel spins lie 4.4 meV per spin above this order, with the structure held.", "Cooled in UppASD, the model ends in a spiral or canted state, 0.56 meV per spin below this order. That gain is 27.1% of the cooled state's energy. In that state the Mn–Mn pairs at 4.81 Å that are parallel in this order have a mean cosine of −0.51, and the Mn–Mn pairs at 6.73 Å that are opposed in this order have a mean cosine of −0.71.", "In a classical Monte Carlo (UppASD) the cooled state orders at 12 K, against 16 K in mean field. Since that state isn't the collinear order that was calculated, neither of its temperatures is given as a value."]}, "run_times": {"this_property": ["r²SCAN+U single point, 10 runs (36 atoms, spin-polarised): from 13 s to 31 s (both of those: 24 k-points) on 16 vCPUs (AMD EPYC), summing to 3.1 min.", "r²SCAN+U single point, 6 runs (18 atoms, spin-polarised): from 7 s (75 k-points) to 14 s (48 k-points) on 4 vCPUs (AMD EPYC), summing to 61 s.", "UppASD, classical Heisenberg Monte Carlo temperature scan with the model's ground state (4 spins and 52 couplings per cell, supercells of some thousands of spins): 2.5 min on 16 vCPUs (AMD EPYC).", "Together these used 93 vCPU-minutes."]}}